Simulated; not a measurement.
{"fragment": "SiHCl3", "formula": "SiHCl3", "covered_by": "N(CH3)2*, 6 in the cell, or 3.9 a nm²", "face": "TaSi₂(10-12)", "about": "Part of a network of reactions for the thermal atomic layer deposition of TaSi2 on itself. The slab was cut from the crystal at rev-vdW-DF2's lattice (a = 4.800, c = 6.586 Å), and is 7.6 Å thick, with its lowest 52% of atoms held and Si outermost. In rev-vdW-DF2 it had the lowest surface energy of 24 endings of 6 low-index faces that aren't polar, each in its smallest cell, at chemical potentials midway between those of the film's equilibria with its two neighbouring solids. In rev-vdW-DF2's tests of this slab with Cl, CO and an adatom, a finer k-mesh than the energies' moved an energy of adsorption by up to 0.009 eV (0.6%), a wider cell (where the site was the same) by 0.01 eV (0.7%), and more held layers by 0.06 eV (3.8%), where the percentages are of those energies' mean size.", "method": "Plane-wave PAW DFT in our DFT code. rev-vdW-DF2 made the structures and vibrations, from starts that learned potentials proposed, and r²SCAN+rVV10, optB88-vdW and RPBE are single points on those structures. optB88-vdW is close kin to rev-vdW-DF2, so their agreement shows little. RPBE has no dispersion, so it binds large fragments too weakly, to the slab and to each other. A star marks what is adsorbed. Energies are electronic, with no zero-point energy unless they say so. PET-MAD ran with D3 dispersion. The slab is Ta27Si60, with its lowest 45 atoms held, in a cell of 1.53 nm² by 27.5 Å, with a dipole correction. Its k-mesh is 2×2 shifted for structures and 3×3 shifted for energies, which are extrapolated from a Gaussian smearing of 0.2 eV. Each energy had a search for lower electronic states. rev-vdW-DF2's also tested for a magnet, and the other methods have spin only where it found one. In a bond or a structure the slab's atoms are marked (s) and the layer's (l), and z is from the slab's highest atom under the layer alone. Atoms count as bonded within 1.22 times the sum of their covalent radii plus 0.1 Å, and hollows of different stacking aren't told apart. Wavenumbers are with the slab held still, so by the reduced mass the stretch of a bond to one of its atoms is too low, by up to about half where that atom is much the lighter. The layer is held still too, so the stretch of a heavy atom's bond to one of its light atoms can be several times too low. The layer's copies are spectators, and whatever the equation names is added to them. Every structure has that same count, which stay whole on the slab but are arranged anew, and its energy is taken against the layer alone, as its own search arranged it, which needn't be the lowest way. What is added can squeeze the spectators into the rest of a small cell, which can cost more than on a wide face at this coverage. Only a metal atom that is added, bare or in a complex, may bond to spectators, and not if one of its ligands is their like. Any other bond to one counts as another species, and so as another step. Whether such a layer would form, or last at a process's temperature, isn't tested here.", "the_layer_alone_in_rev-vdW-DF2": {"copies_by_their_bonds": {"N to 1 Si and 1 Ta": 3, "N to 1 Si": 3}}, "known_errors": ["Against 9 binding energies of H, O and small molecules on Ru, Rh and Ir, derived from measurements, the mean absolute error was 0.33 eV (29% of the mean size) in rev-vdW-DF2, 0.49 (43%) in r²SCAN+rVV10, 0.33 (29%) in optB88-vdW and 0.29 (25%) in RPBE. In rev-vdW-DF2, all of them were too strong. RPBE's error is mostly that of NH₃ and two alkanes, which it binds too weakly or not at all. In rev-vdW-DF2, 7 differences between them of over 0.2 eV (0.61 on average) were 25% off, and 100% had the right sign. So rev-vdW-DF2 missed our pass mark (0.2 eV and 25%, with differences under 50% off and 85% right in sign). Trends between faces are barely tested. No measured case had a halogen, a precursor or a large ligand, or was on Mo or a compound.", "That check is of clean faces. Among spectators only two values were checked, water's binding among O on Ru and CO's barrier to burning among O on Rh (with 0.44 of a layer, against the measured 0.5), and the mean absolute error was 0.18 eV (20% of the mean size) in rev-vdW-DF2, 0.33 (37%) in r²SCAN+rVV10, 0.18 (21%) in optB88-vdW and 0.27 (30%) in RPBE. These are too few for a pass.", "A lower arrangement may exist. A fragment that is no step's reactant has seldom had such a start.", "Of 161 random states and tops on covered faces, a search twice as long from another seed found one lower by over 0.1 eV for 29 (18%), by 1.12 eV at most, and only a higher one for 25. It found one for 1 of the 2 that had none.", "In 14 random cases with no spin in the narrower cells, VASP's r²SCAN+rVV10 gave the saddles' heights over their two ends within 0.008 eV of this program's on average (1.0% of their mean size), and 0.04 eV at worst."], "search": "The learned potential PET-MAD relaxed 56 starts, and then 32 changes to the lowest. The starts brought the free molecule down onto the layer or into a hole in it, or took its poses from the clean face, so a lower form may lie behind a barrier. One more had DFT's state on the clean face, held while the spectators settled. Some were set aside, as one of the slab's atoms left its site (2 starts); it broke up (2 starts). Another learned potential relaxed the lowest again. DFT relaxed 5 of the proposed structures.", "reaction": "SiHCl3(g) → SiHCl3*", "its_energy_eV": {"covered": {"rev-vdW-DF2": -0.34, "r²SCAN+rVV10": -0.36, "optB88-vdW": -0.48, "RPBE": 0.19, "range": "0.67 eV, 196% of their mean size (0.14 eV without RPBE)", "signs": "differ, but only by RPBE's"}, "clean": {"rev-vdW-DF2": -0.4, "r²SCAN+rVV10": -0.41, "optB88-vdW": -0.51, "RPBE": 0.22}}, "rise_from_the_clean_face_eV": {"rev-vdW-DF2": 0.06, "r²SCAN+rVV10": 0.06, "optB88-vdW": 0.03, "RPBE": -0.04, "range": "0.10 eV, of values near zero (0.03 eV without RPBE)", "signs": "differ, but only by RPBE's"}, "in_rev-vdW-DF2": {"bonded": "it lies clear of the slab", "bonded_on_the_clean_face": "no bond to the slab", "bonds_to_the_slab_Å": "none, and the nearest contact is 4.34 Å", "own_bonds_Å": {"Cl1–Si2": 2.05, "Si2–H3": 1.48, "Si2–Cl4": 2.04, "Si2–Cl5": 2.04}, "bader_charge_e": -0.01, "bader_charges_e": {"Cl1": -0.73, "Si2": 2.8, "H3": -0.61, "Cl4": -0.73, "Cl5": -0.73}, "work_function_eV": {"the_layer_alone": 3.4, "with_it": 3.58}, "wavenumbers_cm-1": "13 21 31 35 43 52 165 167 237 465 561 568 767 777 2217", "to_the_nearest_spectators_Å": ["Cl4–H(l) 3.06", "Cl1–H(l) 3.07", "Si2–H(l) 3.22"], "structure_Å": "Cl1 0.00 0.00 5.17; Si2 -1.76 0.86 4.56; H3 -1.72 1.10 3.11; Cl4 -2.02 2.63 5.55; Cl5 -3.30 -0.41 5.03; H(l) -2.54 4.38 3.10; H(l) 0.82 1.42 2.58; H(l) -3.99 1.17 2.26"}, "doubts": ["Some of these results are doubtful; see the notes after them."], "notes_on_the_results": {"doubts": ["In rev-vdW-DF2 3 of 5 starts of SiHCl3* on the clean face didn't stay as they were. The lowest of those became SiCl3* + H*, 0.55 eV below the given state, which may be short-lived."]}, "run_times": ["a search for a fragment's layers with the learned potential PET-MAD (195 atoms): 5,855 s on 16 vCPUs (Intel Xeon).", "anneals by molecular dynamics, and relaxations with a learned potential, and not DFT (141 atoms): 106 s on one shared H100.", "relaxations with a learned potential, and not DFT, 2 runs (141 to 146 atoms): 1 to 2 s each on one shared H100.", "rev-vdW-DF2 relaxation of a slab in our DFT code, 9 runs (141 to 146 atoms): 194 to 648 s each on 16 vCPUs (AMD EPYC, Intel Xeon).", "rev-vdW-DF2 single point on a slab in our DFT code, with a search for lower electronic states, 4 runs (141 to 146 atoms): 49 to 771 s each on 16 vCPUs (AMD EPYC, Intel Xeon).", "a search for a fragment's poses with the learned potential PET-MAD (92 atoms): 491 s on 16 vCPUs (AMD EPYC).", "a search for a fragment's poses among spectators with the learned potential PET-MAD (146 atoms): 621 s on 16 vCPUs (AMD EPYC).", "a search for spectators' places around a held fragment with the learned potential PET-MAD (146 atoms): 267 s on 16 vCPUs (AMD EPYC).", "r²SCAN+rVV10 single point on a slab in our DFT code, with a search for lower electronic states, 2 runs (141 to 146 atoms): 226 to 393 s each on 16 vCPUs (AMD EPYC, Intel Xeon).", "optB88-vdW single point on a slab in our DFT code, with a search for lower electronic states, 2 runs (141 to 146 atoms): 87 to 117 s each on 16 vCPUs (AMD EPYC).", "RPBE single point on a slab in our DFT code, with a search for lower electronic states, 2 runs (141 to 146 atoms): 207 to 222 s each on 16 vCPUs (Intel Xeon).", "rev-vdW-DF2 force constants of an adsorbate by finite differences in our DFT code (146 atoms): 1,816 s on 16 vCPUs (Intel Xeon)."]}